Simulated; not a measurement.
{"formula": "Ag2HgSiTe4", "space_group": "I-42m", "property": "phonon spectrum", "method": {"name": "harmonic phonons by finite displacements in r²SCAN+rVV10", "program": "The DFT code for the forces and phonopy 4.13 for the interpolation, with our own scripts for the force constants and sums", "known_error": "In our tests of r²SCAN on insulators without moments, the highest optical frequency at Γ, without any longitudinal shift, was typically 1.3% from the measured one (91 crystals) and the entropy at 298 K 1.2% (62), with nine in ten within about 6 and 4%, but one soft polar mode was 30% too low."}, "notes": ["The force constants are from frozen waves at 4 distinct wavevectors, on a superlattice that is at least 12 Å across. The softest waves were calculated again with more k-points.", "The band gap in r²SCAN+rVV10 is too small for Born charges, so the LO–TO splitting is left out near Γ, and the top of each band of modes may be too low. So may the highest frequency, and any gap between the bands may be too wide or not be real.", "The sums over the modes are given whether or not the crystal survives to each temperature, and leave out anharmonicity and thermal expansion.", "An instability between the calculated wavevectors could be missed, as could a weak one to a uniform strain.", "The Debye temperature is that of a Debye spectrum with the same mean frequency, and can lie far from the usual one, which rests on the sound waves.", "The dispersion's lines are in the reciprocal axes of the conventional cell, and run from Γ up to the wave that doubles the primitive cell. A point with * is interpolated, which is least sure for the lowest branches, and can make a real mode imaginary. Without the LO–TO splitting, its longitudinal modes may be too low at ζ = 0, and any interpolated point is less sure.", "Wavevectors q are in the reciprocal axes of the conventional cell.", "The values leave out spin–orbit coupling.", "The remaining notes are on the crystal's structure and ground state.", "r²SCAN+rVV10 puts Cu's and Ag's filled d levels too high, so such a compound's gap is typically 0.6 to 1.1 eV too narrow, and can close.", "With spin–orbit coupling a gap in r²SCAN+rVV10 is usually too narrow, so it needn't be nearer the real one than the gap without."], "caution": "Some of these results are doubtful; see the notes after them.", "values": {"has_imaginary_modes": false, "highest_frequency_cm-1": 358, "optical_frequencies_at_gamma_cm-1": [17, 17, 33, 41, 58, 58, 97, 97, 114, 123, 123, 129, 134, 134, 142, 142, 149, 158, 321, 321, 350], "frequencies_at_zone_boundary_cm-1": {"q = (0, 0, 1)": [14, 20, 20, 26, 26, 32, 53, 53, 80, 83, 104, 104, 125, 131, 132, 132, 137, 141, 141, 151, 152, 329, 329, 353], "q = (1/2, 1/2, 0)": [19, 24, 24, 25, 27, 39, 49, 50, 88, 90, 99, 107, 116, 124, 130, 132, 136, 142, 146, 152, 155, 325, 337, 358], "q = (1/2, 0, 1/2)": [22, 27, 28, 29, 35, 47, 55, 56, 80, 86, 93, 103, 121, 123, 130, 134, 139, 142, 149, 150, 151, 327, 332, 339]}, "dispersion_cm-1": {"(ζ, 0, 0)": {"ζ = 0": [0, 0, 0, 17, 17, 33, 41, 58, 58, 97, 97, 114, 123, 123, 129, 134, 134, 142, 142, 149, 158, 321, 321, 350], "ζ = 1/4*": [17, 20, 24, 25, 33, 39, 42, 58, 58, 94, 95, 113, 122, 122, 128, 133, 136, 143, 145, 149, 156, 323, 326, 344], "ζ = 1/2*": [22, 25, 29, 29, 36, 47, 54, 58, 74, 90, 93, 104, 120, 123, 133, 133, 135, 147, 147, 150, 151, 327, 332, 339], "ζ = 3/4*": [19, 23, 27, 28, 31, 38, 55, 56, 80, 90, 98, 100, 123, 124, 132, 132, 139, 143, 144, 150, 151, 329, 331, 346], "ζ = 1": [14, 20, 20, 26, 26, 32, 53, 53, 80, 83, 104, 104, 125, 131, 132, 132, 137, 141, 141, 151, 152, 329, 329, 353]}, "(ζ, ζ, 0)": {"ζ = 0": [0, 0, 0, 17, 17, 33, 41, 58, 58, 97, 97, 114, 123, 123, 129, 134, 134, 142, 142, 149, 158, 321, 321, 350], "ζ = 1/8*": [13, 15, 19, 23, 29, 33, 41, 56, 60, 94, 98, 114, 123, 124, 126, 133, 136, 142, 144, 150, 157, 322, 324, 347], "ζ = 1/4*": [20, 24, 25, 26, 32, 45, 49, 49, 66, 89, 99, 112, 120, 125, 126, 133, 135, 141, 149, 151, 154, 324, 330, 346], "ζ = 3/8*": [21, 22, 26, 29, 30, 42, 48, 51, 78, 91, 100, 109, 117, 124, 130, 132, 135, 141, 150, 151, 154, 325, 335, 353], "ζ = 1/2": [19, 24, 24, 25, 27, 39, 49, 50, 88, 90, 99, 107, 116, 124, 130, 132, 136, 142, 146, 152, 155, 325, 337, 358]}, "(0, 0, ζ)": {"ζ = 0": [0, 0, 0, 17, 17, 33, 41, 58, 58, 97, 97, 114, 123, 123, 129, 134, 134, 142, 142, 149, 158, 321, 321, 350], "ζ = 1/4*": [10, 10, 18, 18, 20, 31, 42, 57, 57, 98, 98, 111, 124, 125, 129, 134, 134, 142, 142, 150, 157, 322, 322, 350], "ζ = 1/2*": [17, 17, 21, 21, 25, 31, 50, 55, 55, 100, 100, 104, 125, 129, 130, 133, 133, 142, 142, 151, 155, 325, 325, 351], "ζ = 3/4*": [18, 20, 20, 25, 25, 33, 54, 54, 66, 94, 103, 103, 125, 131, 132, 132, 134, 141, 141, 151, 152, 328, 328, 352], "ζ = 1": [14, 20, 20, 26, 26, 32, 53, 53, 80, 83, 104, 104, 125, 131, 132, 132, 137, 141, 141, 151, 152, 329, 329, 353]}}, "density_of_states": {"bin_width_cm-1": 20, "percent_of_modes": [2, 20, 12, 2, 10, 6, 19, 17, 0, 0, 0, 0, 0, 0, 0, 0, 9, 4]}, "mean_frequency_cm-1": 120, "mean_frequency_by_element_cm-1": {"Ag": 82, "Hg": 54, "Si": 306, "Te": 109}, "debye_temperature_of_the_mean_frequency_K": 230, "widest_gap_cm-1": 163, "branch_groups": [{"branches": 21, "range_cm-1": [0, 158], "kinetic_energy_percent": {"Te": 56, "Ag": 29, "Hg": 14}}, {"branches": 3, "range_cm-1": [321, 358], "kinetic_energy_percent": {"Si": 89, "Te": 11}}], "zero_point_energy_meV_per_atom": 22.3, "vibrational_free_energy_meV_per_atom": {"50 K": 20, "100 K": 11, "200 K": -21, "298 K": -64, "600 K": -240, "1000 K": -533}, "vibrational_entropy_J_per_K_mol_atoms": {"50 K": 11.5, "100 K": 22.7, "200 K": 37.4, "298 K": 46.8, "600 K": 63.9, "1000 K": 76.5}, "isochoric_heat_capacity_J_per_K_mol_atoms": {"50 K": 13.0, "100 K": 19.1, "200 K": 22.9, "298 K": 23.9, "600 K": 24.7, "1000 K": 24.8}, "isochoric_specific_heat_at_298_K_J_per_g_K": 0.2, "mean_on_site_force_constant_N_per_m": {"Ag": 57, "Hg": 52, "Si": 167, "Te": 115}, "rms_displacement_along_one_axis_at_298_K_Å": {"Ag": 0.197, "Hg": 0.19, "Si": 0.114, "Te": 0.143}, "rms_displacement_along_one_axis_at_0_K_Å": {"Ag": 0.055, "Hg": 0.049, "Si": 0.052, "Te": 0.043}, "rms_displacement_by_axis_at_298_K_Å": {"Ag": {"c": 0.204, "perpendicular to c": 0.194}, "Hg": {"c": 0.202, "perpendicular to c": 0.183}, "Si": {"c": 0.117, "perpendicular to c": 0.113}, "Te": {"c": 0.14, "perpendicular to c": 0.145}}}, "structure": {"cell": {"a": 6.278, "c": 12.58}, "sites": [["Ag", "4d", 0, 0.5, 0.25], ["Hg", "2a", 0, 0, 0], ["Si", "2b", 0, 0, 0.5], ["Te", "8i", 0.2271, 0.2271, 0.378]], "relaxed_in": "r²SCAN+rVV10", "starting_structure": "a calculated one, made by putting other elements into a structure from the Materials Project or the Crystallography Open Database and relaxing it with the learned potential PET-OMat"}, "ground_state": {"method": "r²SCAN+rVV10", "program": "dft", "energy_above_hull_meV_per_atom": 15, "magnetic_order": "none"}, "notes_on_the_results": {"notes": ["With so small a gap the electrons are smeared by 0.15 eV, as a metal's are, which can put some of them across it.", "The zone's boundary is listed only where a wave doubles the cell. The softest mode there has 62% of its kinetic energy on Ag and 38% on Te. Ag moves furthest."]}, "run_times": {"this_property": ["r²SCAN+rVV10 single point (8 atoms, 8×8×8 k-mesh): 47 s on 4 vCPUs (AMD EPYC).", "r²SCAN+rVV10 single point, 47 runs: from 21 s (8 atoms, 1,024 k-points) to 2.2 min (16 atoms, 512 k-points) on 16 vCPUs (AMD EPYC), summing to 67 min.", "phonopy, phonon spectrum and thermal properties from given force constants (8 atoms): 2 s on 4 vCPUs (AMD EPYC).", "phonopy, phonon density of states from given force constants (8 atoms): 2 s on 4 vCPUs (AMD EPYC).", "phonopy, phonon dispersion from given force constants (8 atoms): 2 s on 4 vCPUs (AMD EPYC).", "Together these used 18 vCPU-hours."]}}